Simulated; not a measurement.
{"material": "amorphous SiO₂/largely crystalline HfO₂ with an oxide layer of 50% La and 50% Nb, at 10.9×10¹⁴ cations/cm²", "family": "thinner and thicker dipole layers between amorphous silica and largely crystalline hafnia", "design": {"dopant": "La", "codopant": "Nb", "share": 50, "cations": 12}, "added_cations_1e14_per_cm2": {"La": 5.44, "Nb": 5.44}, "method": "Learned potentials made this structure. NEP89 quenched the two films, and PET-MAD relaxed them, and then, with every mass set to 25 u, melted the middle of the stack at 5000 K, held it at 3200 K for 4.5 ps, cooled it to 1400 K in 9 ps and then to 100 K, and relaxed it. r²SCAN at 500 eV (PAW, Γ point, dipole correction) then relaxed it for up to 12 steps, towards 0.12 eV/Å. Atoms tagged 0 stayed where the potentials put them, and those tagged 2 moved as one body. The undoped stacks' and crystalline oxides' values were calculated beforehand in the DFT code, with the same PAW files. A threshold shift is the vacuum step of a blank, which is the same stack with a layer of HfO₂, less this stack's. The blank's layer has as many cations as this one. What HSE06 adds to the blank is taken from a blank with eight. No cell was tested for whether bonds still join the silica to the hafnia.", "check_against_measurements": "At this dose the method failed its check. With La, Al and Y, mean shifts from the blank were 0.37 V off, where predicting no shift gives 0.29, though the three came out in the measured order. From the stack with no layer, which wasn't the check's zero, they were 0.20 V off. The measured values were interpolated or scaled from other doses, and the other elements and quantities are unchecked at this one. Measured with La alone, in other stacks: −55 mV for each 10¹⁴/cm² (Suarez-Segovia et al., IEEE Electron Device Letters), and −0.35 V from a cap of unknown dose (Sato et al., VLSI Symposium 2008). No measured shift was compared for Nb.", "limits": "There is no silicon channel, gate metal or fixed charge, and the layer was put at the interface by hand. The potentials have no explicit long-range electrostatics. PET-MAD's energies favour large dipoles more than r²SCAN's do, so it probably exaggerates differences between layers. The slab's free faces can set its gap. The melt's height is fixed by an assumed volume for each oxide, which the added thickness mostly repeats.", "note": "This is one small glass. Its step scatters from glass to glass by 0.6 to 1.2 V, depending on the layer, so only the mean of many is a prediction. A state's shares are as the DFT code divides it among the atoms, and another division would give other shares.", "zero_of_the_shifts": "The blank only adds HfO₂ to HfO₂, which should shift nothing, yet its vacuum step lies 0.41 ± 0.05 V from that of the stack with no layer, for an unknown cause. So the zero of these shifts is unsure by about that much, and those from the blank were mostly more negative than the measured ones.", "threshold_shift_of_all_cells_V": {"mean": -0.447, "standard_error": 0.075, "cells": 128, "mean_from_the_stack_with_no_layer": -0.037}, "r2SCAN": {"vacuum_step_hafnia_less_silica_eV": -0.492, "slab_gap_eV": 3.551, "highest_filled_state_shares": {"Si": 0.01, "O": 0.95, "Hf": 0.04, "La": 0.0, "Nb": 0.0}, "lowest_empty_state_shares": {"Si": 0.0, "O": 0.33, "Hf": 0.08, "La": 0.01, "Nb": 0.58}, "threshold_shift_V": -1.421, "largest_force_left_eV_per_angstrom": 0.844, "dopants": {"La": {"effective_coordination_number": 5.16, "oxygen_bond_angstrom": 2.417, "share_of_its_oxygens_on_Si": 0.4, "share_of_its_oxygens_on_Hf": 0.3}, "Nb": {"effective_coordination_number": 4.62, "oxygen_bond_angstrom": 1.913, "share_of_its_oxygens_on_Si": 0.24, "share_of_its_oxygens_on_Hf": 0.38}}, "Si_O_Si_bridges": 40, "oxygens_on_one_Si": 16, "O_O_bonds": 0}, "structure_from_the_learned_potentials": {"cell_angstrom": [10.5, 10.5, 31.0], "elements": "Si O Si O O O O O O Si O O O O Si Si O Si O Si O O O O Si O Si Si O O Si O O Si Si Si O O O Si O Si O O O Si Si Si Si O O O O O O O O O O O Si Si O O Si O O Si O O O O O O O Hf Hf O O Hf O O O Hf O O Hf O Hf O O Hf O Hf O O Hf Hf O O Hf O O Hf O O O O Hf Hf Hf O O O O O Hf O Hf O O O O O O O O Hf Hf O O O Hf Hf Hf O O O O O O Hf Hf O O O La Nb O O La O O Nb O O O O Nb O La O O O O La Nb O O O O O Nb O O Nb O La O La", "tags": "000101000011010100011110011110011111011001010010000110010001110111100011112121111121212121212111112212112121222211122122222112111221221212221222111111111111111111111111111111111111", "positions_angstrom": [[9.522, 5.212, 6.315], [1.116, 10.161, 7.525], [8.882, 2.516, 6.308], [1.401, 8.488, 9.442], [2.77, 6.05, 5.482], [6.013, 2.981, 15.249], [8.828, 3.955, 5.531], [6.67, 3.954, 8.881], [2.35, 8.626, 5.6], [1.227, 9.735, 5.936], [6.958, 3.921, 20.482], [6.393, 5.463, 18.258], [7.623, 1.512, 6.041], [2.15, 6.985, 11.409], [9.323, 7.994, 6.254], [3.386, 4.547, 9.045], [2.025, 3.406, 5.22], [4.542, 7.228, 8.765], [2.175, 1.933, 7.27], [3.069, 0.435, 11.186], [7.032, 10.151, 10.637], [0.509, 1.804, 9.114], [0.325, 2.503, 11.601], [5.944, 7.46, 7.947], [6.15, 8.318, 6.567], [2.414, 9.476, 11.664], [2.959, 7.667, 18.694], [10.362, 7.97, 9.296], [2.698, 0.54, 9.6], [8.635, 5.38, 7.682], [1.447, 2.0, 5.813], [7.238, 5.436, 12.912], [4.632, 0.129, 11.171], [5.8, 7.588, 15.596], [6.096, 0.696, 11.486], [10.002, 2.404, 10.246], [1.71, 0.561, 5.092], [4.187, 3.178, 9.41], [4.068, 8.206, 9.973], [3.375, 7.465, 6.05], [9.518, 6.581, 5.472], [7.263, 2.111, 15.977], [7.717, 8.217, 6.147], [4.461, 5.728, 9.344], [3.365, 7.484, 7.676], [2.111, 4.739, 6.196], [1.146, 5.779, 10.885], [8.258, 4.146, 8.658], [6.875, 0.624, 7.207], [3.033, 4.495, 7.492], [9.944, 7.774, 7.76], [7.161, 1.409, 20.001], [8.886, 1.228, 10.318], [5.924, 9.937, 6.659], [8.842, 2.826, 7.906], [9.351, 9.072, 9.933], [4.935, 7.755, 5.595], [0.576, 4.932, 6.694], [10.242, 9.147, 5.566], [10.42, 6.541, 10.102], [8.357, 10.341, 9.701], [5.73, 2.698, 9.271], [5.98, 1.523, 8.199], [9.191, 3.863, 10.0], [2.555, 8.29, 10.543], [6.167, 2.22, 10.768], [8.762, 7.23, 17.682], [1.67, 0.915, 8.423], [10.326, 1.927, 5.936], [8.086, 10.448, 8.052], [2.025, 4.803, 9.889], [0.825, 4.966, 12.204], [4.754, 3.536, 21.552], [2.542, 9.041, 21.234], [1.391, 4.632, 25.903], [1.32, 10.079, 20.066], [8.396, 6.077, 24.373], [9.303, 1.733, 17.926], [8.367, 1.283, 22.238], [9.941, 7.334, 21.776], [1.531, 3.854, 18.547], [2.768, 1.43, 19.854], [6.639, 2.241, 23.897], [8.433, 10.154, 20.67], [1.384, 2.188, 25.84], [10.14, 0.851, 20.341], [3.14, 3.484, 25.479], [1.28, 6.376, 22.166], [6.641, 3.491, 25.484], [9.627, 3.417, 20.384], [4.894, 9.882, 25.9], [3.163, 2.238, 21.728], [10.138, 7.484, 23.882], [3.09, 7.175, 21.532], [5.768, 8.581, 16.905], [1.473, 3.501, 21.584], [5.534, 4.281, 16.922], [3.082, 2.486, 18.076], [6.644, 10.211, 24.086], [8.397, 9.889, 25.897], [6.455, 2.342, 21.726], [3.144, 4.955, 24.088], [1.742, 7.022, 19.536], [6.739, 7.724, 21.864], [10.14, 10.21, 24.076], [4.99, 6.49, 22.12], [3.139, 2.234, 23.892], [8.896, 4.415, 18.132], [4.894, 0.825, 24.377], [10.144, 8.738, 25.466], [1.392, 0.822, 24.365], [10.133, 2.238, 23.886], [3.53, 3.953, 16.359], [4.563, 3.775, 18.698], [8.323, 6.28, 22.338], [8.392, 2.196, 25.849], [4.894, 6.073, 24.376], [10.273, 8.904, 20.581], [3.145, 8.736, 25.47], [6.654, 7.489, 23.891], [3.148, 7.482, 23.887], [3.146, 10.207, 24.079], [4.888, 4.634, 25.908], [4.282, 7.533, 19.656], [6.327, 9.446, 20.998], [1.393, 7.441, 25.835], [4.87, 1.11, 22.197], [1.217, 4.967, 20.108], [10.344, 2.2, 21.788], [8.404, 7.445, 25.848], [6.643, 4.961, 24.094], [5.098, 8.423, 14.417], [8.392, 0.829, 24.371], [1.393, 6.068, 24.369], [5.286, 5.115, 20.173], [4.887, 2.191, 25.853], [3.202, 5.3, 20.548], [4.899, 7.442, 25.846], [8.393, 4.639, 25.904], [10.143, 4.955, 24.083], [1.472, 0.97, 22.213], [6.649, 8.739, 25.476], [10.139, 3.485, 25.475], [1.395, 9.882, 25.89], [8.652, 2.336, 15.273], [2.659, 1.496, 12.275], [4.861, 0.048, 15.095], [2.742, 5.694, 15.929], [2.732, 6.518, 14.31], [7.828, 9.615, 18.866], [10.374, 3.432, 16.302], [1.615, 1.59, 16.833], [0.35, 9.819, 18.16], [8.408, 6.32, 14.075], [6.976, 2.849, 17.46], [6.187, 1.087, 13.031], [8.944, 5.075, 15.202], [2.748, 9.489, 15.496], [8.265, 6.043, 18.877], [0.184, 9.734, 15.508], [5.793, 3.656, 12.986], [5.315, 5.998, 15.743], [6.918, 0.536, 16.127], [9.867, 7.335, 13.492], [3.568, 3.979, 12.665], [5.418, 9.861, 18.866], [8.378, 2.722, 19.07], [2.743, 9.29, 18.436], [1.36, 3.182, 14.385], [6.929, 6.696, 20.182], [4.268, 1.037, 17.361], [1.006, 5.572, 16.225], [1.505, 10.23, 16.726], [8.462, 8.792, 22.168], [3.206, 6.943, 17.278], [1.801, 3.298, 12.684], [9.838, 6.069, 20.121], [1.426, 8.277, 13.825], [7.43, 7.559, 15.192], [8.616, 9.424, 16.803]]}, "structure_after_r2SCAN": {"cell_angstrom": [10.5, 10.5, 31.0], "elements": "Si O Si O O O O O O Si O O O O Si Si O Si O Si O O O O Si O Si Si O O Si O O Si Si Si O O O Si O Si O O O Si Si Si Si O O O O O O O O O O O Si Si O O Si O O Si O O O O O O O Hf Hf O O Hf O O O Hf O O Hf O Hf O O Hf O Hf O O Hf Hf O O Hf O O Hf O O O O Hf Hf Hf O O O O O Hf O Hf O O O O O O O O Hf Hf O O O Hf Hf Hf O O O O O O Hf Hf O O O La Nb O O La O O Nb O O O O Nb O La O O O O La Nb O O O O O Nb O O Nb O La O La", "tags": "000101000011010100011110011110011111011001010010000110010001110111100011112121111121212121212111112212112121222211122122222112111221221212221222111111111111111111111111111111111111", "positions_angstrom": [[9.522, 5.212, 6.315], [1.116, 10.161, 7.525], [8.882, 2.516, 6.308], [1.407, 8.486, 9.428], [2.77, 6.05, 5.482], [5.811, 2.358, 15.24], [8.828, 3.955, 5.531], [6.67, 3.954, 8.881], [2.35, 8.626, 5.6], [1.227, 9.735, 5.936], [6.779, 3.349, 20.358], [6.229, 4.934, 18.145], [7.623, 1.512, 6.041], [2.214, 6.911, 11.304], [9.323, 7.994, 6.254], [3.398, 4.521, 9.041], [2.025, 3.406, 5.22], [4.542, 7.228, 8.765], [2.175, 1.933, 7.27], [3.024, 0.407, 11.203], [6.986, 10.097, 10.531], [0.508, 1.794, 9.133], [0.279, 2.503, 11.645], [5.944, 7.46, 7.947], [6.15, 8.318, 6.567], [2.412, 9.424, 11.651], [2.961, 6.784, 18.394], [10.372, 7.961, 9.292], [2.691, 0.533, 9.605], [8.635, 5.38, 7.682], [1.447, 2.0, 5.813], [7.258, 5.134, 12.698], [4.592, 0.127, 11.218], [5.948, 6.882, 15.299], [6.102, 0.628, 11.437], [9.989, 2.387, 10.267], [1.71, 0.561, 5.092], [4.199, 3.156, 9.382], [4.095, 8.238, 9.949], [3.375, 7.465, 6.05], [9.518, 6.581, 5.472], [7.082, 1.562, 15.971], [7.717, 8.217, 6.147], [4.436, 5.732, 9.344], [3.365, 7.484, 7.676], [2.111, 4.739, 6.196], [1.159, 5.735, 10.816], [8.258, 4.146, 8.658], [6.875, 0.624, 7.207], [3.033, 4.495, 7.492], [9.944, 7.774, 7.76], [6.986, 0.846, 19.881], [8.88, 1.194, 10.327], [5.924, 9.937, 6.659], [8.842, 2.826, 7.906], [9.36, 9.057, 9.932], [4.935, 7.755, 5.595], [0.576, 4.932, 6.694], [10.242, 9.147, 5.566], [10.443, 6.509, 10.043], [8.358, 10.315, 9.686], [5.744, 2.691, 9.288], [5.98, 1.523, 8.199], [9.192, 3.845, 9.994], [2.576, 8.272, 10.509], [6.158, 2.17, 10.776], [8.636, 6.724, 17.564], [1.67, 0.915, 8.423], [10.326, 1.927, 5.936], [8.086, 10.448, 8.052], [2.01, 4.718, 9.849], [0.836, 4.947, 12.148], [4.593, 3.01, 21.474], [2.505, 8.471, 20.958], [1.18, 4.096, 25.778], [1.15, 9.677, 20.126], [8.186, 5.54, 24.248], [9.121, 1.165, 17.805], [8.148, 0.744, 22.135], [9.744, 6.798, 21.649], [1.347, 3.205, 18.471], [2.602, 0.915, 19.779], [6.429, 1.705, 23.772], [8.225, 9.613, 20.591], [1.174, 1.652, 25.715], [9.873, 0.376, 20.24], [2.929, 2.948, 25.354], [1.088, 5.867, 22.011], [6.43, 2.955, 25.358], [9.423, 2.932, 20.277], [4.684, 9.346, 25.774], [2.986, 1.778, 21.611], [9.927, 6.948, 23.757], [2.916, 6.602, 21.343], [5.7, 7.83, 16.607], [1.249, 2.967, 21.493], [5.35, 3.766, 16.82], [2.902, 1.958, 17.957], [6.434, 9.675, 23.961], [8.186, 9.352, 25.772], [6.246, 1.774, 21.603], [2.934, 4.419, 23.962], [1.655, 6.365, 19.267], [6.542, 7.157, 21.728], [9.93, 9.674, 23.951], [4.795, 5.947, 22.002], [2.928, 1.698, 23.767], [8.723, 3.852, 17.988], [4.684, 0.289, 24.252], [9.934, 8.201, 25.34], [1.181, 0.286, 24.24], [9.922, 1.702, 23.761], [3.416, 3.251, 16.298], [4.412, 3.171, 18.628], [8.134, 5.728, 22.221], [8.182, 1.66, 25.724], [4.684, 5.537, 24.251], [10.133, 8.417, 20.529], [2.935, 8.2, 25.345], [6.444, 6.953, 23.766], [2.937, 6.946, 23.762], [2.936, 9.671, 23.954], [4.678, 4.098, 25.782], [4.209, 6.727, 19.484], [6.143, 8.863, 20.804], [1.183, 6.904, 25.71], [4.654, 0.58, 22.086], [1.015, 4.418, 19.972], [10.124, 1.704, 21.678], [8.193, 6.909, 25.723], [6.433, 4.425, 23.969], [5.277, 7.694, 14.072], [8.181, 0.293, 24.246], [1.183, 5.532, 24.244], [5.09, 4.546, 20.031], [4.676, 1.655, 25.728], [2.994, 4.667, 20.471], [4.689, 6.905, 25.721], [8.183, 4.103, 25.779], [9.932, 4.419, 23.958], [1.253, 0.416, 22.059], [6.439, 8.202, 25.35], [9.929, 2.949, 25.35], [1.184, 9.346, 25.765], [8.431, 1.912, 15.223], [2.543, 1.461, 12.272], [5.073, -0.673, 14.735], [2.373, 4.876, 15.734], [2.508, 6.072, 14.366], [7.788, 9.057, 18.749], [10.192, 2.892, 16.245], [1.496, 1.089, 16.617], [0.668, 9.539, 18.178], [8.59, 5.952, 13.763], [6.775, 2.308, 17.434], [6.299, 0.862, 12.991], [9.371, 4.606, 14.627], [2.866, 9.292, 15.029], [8.111, 5.509, 18.718], [0.462, 8.995, 15.652], [5.802, 3.523, 13.166], [5.602, 5.24, 15.335], [6.868, -0.039, 16.143], [9.82, 7.178, 13.096], [3.528, 3.897, 12.502], [5.344, 9.053, 18.576], [8.196, 2.148, 18.988], [2.931, 8.336, 17.89], [1.482, 3.422, 14.48], [6.843, 6.172, 20.052], [3.817, 0.215, 17.255], [0.781, 5.075, 16.461], [1.938, 9.741, 16.702], [8.25, 8.239, 22.059], [3.323, 5.8, 17.155], [1.807, 3.304, 12.683], [9.676, 5.562, 19.982], [1.422, 7.936, 13.728], [7.607, 7.002, 15.04], [8.86, 9.003, 16.816]]}, "run_times": ["melt and quench of 2 cells with the learned potential PET-MAD, 64 runs (180 atoms): 2,250 to 5,180 s each on 4 vCPUs (AMD EPYC, Intel Xeon).", "r²SCAN relaxation, 128 runs (180 atoms): 137 to 967 s each on 16 vCPUs (AMD EPYC, Intel Xeon).", "HSE06 single point, 4 runs (180 atoms): 591 to 1,078 s each on 16 vCPUs (AMD EPYC, Intel Xeon)."]}